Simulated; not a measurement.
{"formula": "Lu3Ir2Ge3", "space_group": "Cmcm", "property": "plasma frequency and Fermi velocity", "method": {"name": "r²SCAN", "program": "The DFT code and BoltzTraP2 26.3.1", "known_error": "In our tests on 28 metals, its plasma frequencies missed the measured ones by 13% in the median and were mostly too high, most of all in the magnets Fe and FeSn, at 1.7 and 2.6 times the measured."}, "notes": ["BoltzTraP2 interpolated the bands from 350 irreducible k-points. The sums over the Fermi surface are at 300 K, without spin–orbit coupling. The plasma frequency is Drude's, unscreened. All electrons are taken to have one mean free path λ, which isn't calculated. Correlations that make electrons heavier are left out."], "structure": {"cell": {"a": 4.254, "b": 10.221, "c": 14.01}, "sites": [["Lu", "4c", 0, 0.1432, 0.25], ["Lu", "8f", 0, 0.4155, 0.1104], ["Ir", "8f", 0, 0.3, 0.6026], ["Ge", "4c", 0, 0.8474, 0.25], ["Ge", "8f", 0, 0.122, 0.0352]], "relaxed_in": "r²SCAN", "starting_structure": "a measured one from the Crystallography Open Database"}, "values": {"plasma_frequency_eV": 3.16, "rms_fermi_velocity_1e5_m_per_s": 4.7, "resistivity_times_mean_free_path_1e-16_ohm_m2": 25.0, "lowest_plasma_frequency_eV": 2.46, "highest_plasma_frequency_eV": 4.11, "resistivity_times_mean_free_path_along_best_axis_1e-16_ohm_m2": 17.0, "resistivity_times_mean_free_path_along_worst_axis_1e-16_ohm_m2": 35.0}, "ground_state": {"method": "r²SCAN", "program": "dft", "energy_above_hull_meV_per_atom": 2, "magnetic_order": "none"}, "notes_on_the_results": {"notes": ["The plasma frequency is 4.11 eV along a, 2.65 along c and 2.46 along b, with a root mean square of 3.16. On their own k-mesh, these sums have 0.33 states per eV and atom at the Fermi level.", "The resistivity times λ is 17.0 × 10⁻¹⁶ Ω m² along a, 30.7 along c and 35.0 along b, with a harmonic mean of 25.0."]}, "run_times": {"this_property": ["r²SCAN single point with band energies, 5 runs (16 atoms, 160 k-points): from 17 s (bands at 60 k-points) to 56 s (bands at 320 k-points) on 16 vCPUs (AMD EPYC), summing to 3.1 min.", "BoltzTraP2, band interpolation and Boltzmann transport, 3 runs (16 atoms, 8 bands): from 3 s (60 irreducible k-points) to 5 s (350 irreducible k-points) on 4 vCPUs (AMD EPYC), summing to 12 s.", "Together these used 51 vCPU-minutes."]}}